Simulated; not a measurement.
{"formula": "TlCuF3", "space_group": "I4/mcm", "property": "relaxed structure and formation energy", "method": {"name": "r²SCAN+U (U = 3 eV on Cu)", "program": "our DFT code", "known_error": "On oxides, oxysalts and halides of mono- and divalent Cu in our tests, each left out of the fit of its elements' energies, it missed measured formation enthalpies by 0.02 eV per atom on average. Its competing phases and elements may have used any of our builds. Put on one zero, their energies agreed within 0.13 meV per atom in nine of ten, but about one magnetic run in fifty ended in another state."}, "notes": ["A learned potential took the relaxation's first steps, and DFT finished it. No distortion of lower symmetry was looked for, except any that an order of spins or orbitals brings, so the crystal may be unstable against one.", "The values with spin–orbit coupling rest on a further run, with no atom moved and the spins started along c. All the others leave it out. In our tests on six compounds, our DFT code and VASP differed by 0.01 eV per atom on average in the coupling's effect on the formation energy.", "The hull is built from a list of measured and predicted phases of these elements, in the same method. Most of those were relaxed by a learned potential and then loosely by DFT, which in a few left the potential's cell as it was.", "The energies of the metals with a U, and of O₂, F₂ and Cl₂, each have a shift that is fitted to measured formation enthalpies.", "A label such as F1 counts that element's sites, in the structure's order.", "The formation energy is relative to hcp Tl, Cu's fitted energy and F₂'s fitted energy.", "Its gap is called direct or indirect in the zone of the magnetic cell, which is twice as large as the crystal's primitive cell and folds its bands.", "In our tests on five chlorides and bromides, the gap in r²SCAN with a U was up to 1.5 eV too narrow. We have tested no fluoride, whose gap may be several eV too narrow.", "r²SCAN+U can choose the wrong magnetic order, or give one to a crystal that really has none.", "Where Cu is beyond divalent, the gap and the moments can be false: r²SCAN with a U gave both to LaCuO₃, whose films are paramagnetic metals (Wang et al., arXiv:2504.07369, 2025)."], "caution": "Some of these results are doubtful; see the notes after them.", "structure": {"cell": {"a": 6.034, "c": 7.881}, "sites": [["Tl", "4a", 0, 0, 0.25], ["Cu", "4d", 0, 0.5, 0], ["F", "4b", 0, 0.5, 0.25], ["F", "8h", 0.2209, 0.7209, 0]], "relaxed_in": "r²SCAN+U (U = 3 eV on Cu)", "before_relaxation": {"source": "a calculated one from the Alexandria database", "space_group": "I4/mcm", "cell": {"a": 6.242, "c": 7.898}, "sites": [["Tl", "4a", 0, 0, 0.25], ["Cu", "4d", 0, 0.5, 0], ["F", "4b", 0, 0.5, 0.25], ["F", "8h", 0.2141, 0.7141, 0]]}}, "values": {"formation_energy_eV_per_atom": -1.938, "energy_above_hull_meV_per_atom": 0, "band_gap_eV": 2.16, "gap_is_direct": false, "least_direct_gap_eV": 2.28, "density_g_per_cm3": 7.52, "volume_Å3_per_atom": 14.35, "magnetic_order": "antiferromagnetic", "kind_of_order_is_decided_in_this_method": true, "net_moment_μB_per_formula_unit": 0.0, "formation_energy_with_spin_orbit_eV_per_atom": -1.898, "band_gap_with_spin_orbit_eV": 2.16, "dimensions_of_bonding": 3, "is_polar": false, "nearest_neighbours_Å": {"Cu–F": 1.89, "Tl–F": 2.91}, "neighbours": {"Tl": "12 F (8 at 2.91 and 4 at 3.02 Å) [TlF₁₂ cuboctahedron]", "Cu": "6 F (2 at 1.89, 2 at 1.97 and 2 at 2.38 Å) [CuF₆ octahedron, uneven bonds]", "F1": "2 Cu at 1.97 Å (180° apart) and 4 Tl at 3.02 Å", "F2": "2 Cu at 1.89 and 2.38 Å (180° apart) and 4 Tl at 2.91 Å"}, "shortest_distances_of_other_pairs_Å": {"Tl–Cu": 3.6, "Tl–Tl": 3.94, "Cu–Cu": 3.94}, "lowest_mixture_of_other_formulas": [{"formula": "Tl2CuF4", "space_group": "Cmce", "share_of_atoms": 0.7, "formation_energy_eV_per_atom": -1.934, "structure_is_from": "our own calculations"}, {"formula": "CuF2", "space_group": "P2_1/c", "share_of_atoms": 0.3, "formation_energy_eV_per_atom": -1.878, "structure_is_from": "the Materials Project"}], "energy_above_that_mixture_meV_per_atom": -20}, "notes_on_the_results": {"notes": ["Through its 12 F, Tl shares faces with 6 Tl and 8 Cu, and corners with 12 Tl. Through its 6 F, Cu shares faces with 8 Tl, and corners with 6 Cu (Cu–F–Cu 180°).", "Another structure of this formula, one from OQMD in space group I4/mmm, lies 4 meV per atom above the crystal, which counts as a tie, and has nearly the same volume.", "The relaxed crystal is itself among the listed phases, one from our own calculations.", "Occupations of the d shells' natural orbitals, out of 1 for each spin, with U = 3 eV on Cu: Cu, majority 1.00 × 3, 0.99 × 2 and minority 1.00 × 3, 0.98, 0.23.", "The electrons with a U may settle in several states, and this is the lowest that a search found in this cell."]}, "run_times": {"relaxation_and_ground_state": ["The learned potential PET-MAD, first guess at the structure, which DFT may not use (10 atoms): 10 s on 4 vCPUs (AMD EPYC).", "Our DFT code, r²SCAN+U single point, 13 runs: from 4 s (10 atoms, 75 k-points, light settings) to 39 s (20 atoms, 32 k-points, spin-polarised, light settings) on 4 vCPUs, summing to 2.4 min.", "Our DFT code, r²SCAN+U search for the lowest filling of the orbitals, 2 runs (spin-polarised, light settings): 9 s (20 atoms, 8 k-points) and 14 s (10 atoms, 16 k-points) on 4 vCPUs.", "Our DFT code, r²SCAN+U relaxation (10 atoms, 75 k-points, spin-polarised, 7 steps): 19 s on 4 vCPUs (Intel Xeon).", "Our DFT code, r²SCAN+U relaxation, 3 runs (spin-polarised): from 13 s (20 atoms, 36 k-points, 6 steps) to 24 s (10 atoms, 7×7×7 k-mesh, 2 steps) on 16 vCPUs, summing to 58 s.", "Our DFT code, r²SCAN+U single point with band energies, 3 runs (20 atoms, 150 k-points, spin-polarised): from 13 s (bands at 15 k-points) to 33 s (bands at 43 k-points) on 16 vCPUs (Intel Xeon), summing to 66 s.", "Our DFT code, r²SCAN+U single point with band energies (20 atoms, 36 k-points, bands at 11 k-points, spin-polarised): 65 s on 4 vCPUs (Intel Xeon).", "Our DFT code, r²SCAN+U+SOC single point with band energies (20 atoms, 36 k-points, bands at 11 k-points): 33 s on 16 vCPUs (Intel Xeon).", "Together these used 59 vCPU-minutes."]}}